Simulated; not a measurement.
{"formula": "LaAsTe", "space_group": "P4/nmm", "property": "electric field gradients and quadrupole couplings", "method": {"name": "r²SCAN+rVV10", "program": "dft", "known_error": "In our tests on 74 crystals, 83 quadrupole couplings of various elements lay typically 10% from the measured ones, and within 25% four times in five, though small ones can be far off."}, "notes": ["The gradients are for atoms at rest. Vzz is the tensor's principal value of largest size. A coupling is the size of eQVzz/h, for the isotope's tabulated quadrupole moment Q (Stone, IAEA, INDC(NDS)-0833, 2021).", "Spin–orbit coupling is left out, which can move the gradients at and beside Te. In our tests it moved some heavy elements' by next to nothing, and Bi's in Bi₂Se₃ by over half."], "caution": "Some of these results are doubtful; see the notes after them.", "values": {"sites": {"La": {"Vzz_1e21_V_per_m2": 3.45, "asymmetry": 0.0, "isotope": "139La", "quadrupole_coupling_size_MHz": 17.2, "highest_NQR_line_MHz": 3.69}, "As": {"Vzz_1e21_V_per_m2": -34.9, "asymmetry": 0.0, "Vzz_axis": "along c", "isotope": "75As", "quadrupole_coupling_size_MHz": 263, "highest_NQR_line_MHz": 131}, "Te": {"Vzz_1e21_V_per_m2": 8.99, "asymmetry": 0.0}}}, "structure": {"origin_choice": 2, "cell": {"a": 4.244, "c": 9.403}, "sites": [["La", "2c", 0.25, 0.25, 0.2572], ["As", "2a", 0.75, 0.25, 0], ["Te", "2c", 0.25, 0.25, 0.6255]], "relaxed_in": "r²SCAN+rVV10", "starting_structure": "a calculated one from the Alexandria database"}, "ground_state": {"method": "r²SCAN+rVV10", "program": "dft", "energy_above_hull_meV_per_atom": 89, "magnetic_order": "none"}, "notes_on_the_results": {"notes": ["By Löwdin's projections, As's p orbital along the axis of Vzz holds 1.44 electrons, and the two across it 0.99 each on average. These counts move charge from anions to cations, so they compare only between sites with like neighbours, and to about 0.03 electron. In our tests such counts followed large changes of a gradient, but not always those of about 10%.", "At La and Te, a coarser mesh of k-points may change the gradient by up to a quarter, or by 0.04 × 10²¹ V/m² where it is small.", "The remaining notes are on the crystal's structure and ground state.", "The crystal lies 89 meV per atom above another structure of this formula, a measured one (COD 4321149) in space group Pnma."]}, "run_times": {"this_property": ["r²SCAN+rVV10 single point with electric field gradients (6 atoms, 2,352 k-points): 27 s on 16 vCPUs (Intel Xeon).", "r²SCAN+rVV10 single point with electric field gradients (6 atoms, 1,152 k-points): 21 s on 4 vCPUs (Intel Xeon).", "r²SCAN+rVV10 single point (6 atoms, 576 k-points): 17 s on 4 vCPUs (AMD EPYC).", "Together these used 9.7 vCPU-minutes."]}}